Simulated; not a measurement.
{"formula": "Pd4Ga", "space_group": "Fdd2", "property": "plasma frequency and Fermi velocity", "method": {"name": "r²SCAN", "program": "The DFT code and BoltzTraP2 26.3.1", "known_error": "In our tests on 28 metals, its plasma frequencies missed the measured ones by 13% in the median and were mostly too high, most of all in the magnets Fe and FeSn, at 1.7 and 2.6 times the measured."}, "notes": ["BoltzTraP2 interpolated the bands from 1632 irreducible k-points. The sums over the Fermi surface are at 300 K, without spin–orbit coupling. The plasma frequency is Drude's, unscreened. All electrons are taken to have one mean free path λ, which isn't calculated. Correlations that make electrons heavier are left out."], "structure": {"cell": {"a": 9.521, "b": 13.107, "c": 4.783}, "sites": [["Pd", "16b", 0.0345, 0.197, 0], ["Pd", "16b", 0.0384, 0.0976, 0.5037], ["Ga", "8a", 0, 0, 0.034]], "relaxed_in": "r²SCAN", "starting_structure": "a calculated one from the Alexandria database"}, "values": {"plasma_frequency_eV": 3.9, "rms_fermi_velocity_1e5_m_per_s": 4.32, "resistivity_times_mean_free_path_1e-16_ohm_m2": 15.2, "lowest_plasma_frequency_eV": 3.77, "highest_plasma_frequency_eV": 4.03, "resistivity_times_mean_free_path_along_best_axis_1e-16_ohm_m2": 14.5, "resistivity_times_mean_free_path_along_worst_axis_1e-16_ohm_m2": 15.7}, "ground_state": {"method": "r²SCAN", "program": "dft", "energy_above_hull_meV_per_atom": 69, "magnetic_order": "none"}, "notes_on_the_results": {"notes": ["The plasma frequency is 4.03 eV along a, 3.90 along b and 3.77 along c, with a root mean square of 3.90. On their own k-mesh, these sums have 0.47 states per eV and atom at the Fermi level.", "The resistivity times λ is 14.5 × 10⁻¹⁶ Ω m² along a, 15.4 along b and 15.7 along c, with a harmonic mean of 15.2."]}, "run_times": {"this_property": ["r²SCAN single point with band energies, 8 runs (10 atoms, 324 k-points): from 10 s (bands at 99 k-points) to 76 s (bands at 816 k-points) on 16 vCPUs, summing to 6.2 min.", "BoltzTraP2, band interpolation and Boltzmann transport, 4 runs (10 atoms, 8 bands): from 7 s (99 irreducible k-points) to 27 s (1,632 irreducible k-points) on 4 vCPUs (AMD EPYC), summing to 55 s.", "Together these used 1.7 vCPU-hours."]}}